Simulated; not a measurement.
{"series": "Defects on P's site in GaP, at a charge of 0, as scatterers of heat", "what_changes": "the guest", "about": "These values are gathered from the members' own records, and the series may have further members that aren't given here. A pair of members is compared in the methods that have both. The methods disagree on it if two put it in opposite orders, each by more than any stated margin, and it's otherwise too close to tell if one is within that margin. Signs are counted likewise. A percentage is null where the mean size is within the margin. Agreement between methods doesn't show that they're right.", "quantities": [{"quantity": "the thermal resistivity that 1e20 defects per cm³ add at 300 K, in m K/kW", "methods_and_checks": ["Each value is from VASP's force constants in that method, our T-matrix for one defect, and phono3py's Boltzmann equation, with our own sum over the three lowest branches. HSE06 and PBEsol take part of their force constants from r²SCAN, so the three aren't independent. Scattering by free carriers is left out, and for dopants that give them the measured added resistivity is typically four times r²SCAN's. For other impurities r²SCAN's is typically off by a factor of 1.6, either way. Both missed our pass mark of 1.5. Defects nearly always lower the conductivity, so the tally of signs says little here."], "members": [{"member": "H", "note": "In r²SCAN the guest has moved 1.2 Å off the site of the P that it replaces, so it isn't a plain substitution, and is more like an interstitial beside a vacancy.", "r²SCAN": 21.4, "HSE06": 21.8, "PBEsol": 21.4}, {"member": "N", "r²SCAN": 2.95, "HSE06": 3.04, "PBEsol": 3.76}, {"member": "F", "note": "It's rough in PBEsol, for a reason that its own record gives. In r²SCAN the guest has moved 1.1 Å off the site of the P that it replaces, so it isn't a plain substitution, and is more like an interstitial beside a vacancy.", "r²SCAN": 21.4, "HSE06": 20.7, "PBEsol": 22.5}, {"member": "Cl", "note": "It's rough in every method, for a reason that its own record gives. In r²SCAN the guest has moved 0.9 Å off the site of the P that it replaces, so it isn't a plain substitution.", "r²SCAN": 32.8, "HSE06": 33.2, "PBEsol": 31.2}, {"member": "As", "r²SCAN": 5.42, "HSE06": 5.13, "PBEsol": 6.0}, {"member": "Sb", "r²SCAN": 14.3, "HSE06": 13.6, "PBEsol": 14.5}], "agreement": {"all methods": {"on_each_member's_sign": {"agree": 6, "disagree": 0}, "on_each_pair's_order": {"agree": 14, "disagree": 1}}, "HSE06 against r²SCAN": {"on_each_member's_sign": {"agree": 6, "disagree": 0}, "on_each_pair's_order": {"agree": 14, "disagree": 0, "too_close_to_tell": 1}, "mean_difference": -0.133, "mean_absolute_difference_as_percent_of_the_mean_size": 2.6, "mean_absolute_difference_in_changes_between_members_as_percent_of_their_mean_size": 4.5}, "PBEsol against r²SCAN": {"on_each_member's_sign": {"agree": 6, "disagree": 0}, "on_each_pair's_order": {"agree": 14, "disagree": 0, "too_close_to_tell": 1}, "mean_difference": 0.182, "mean_absolute_difference_as_percent_of_the_mean_size": 4.4, "mean_absolute_difference_in_changes_between_members_as_percent_of_their_mean_size": 8.0}}}, {"quantity": "the fall in the conductivity, as a mean over directions, at 300 K with 1e20 defects per cm³, in per cent", "methods_and_checks": ["Each value is from VASP's force constants in that method, our T-matrix for one defect, and phono3py's Boltzmann equation, with our own sum over the three lowest branches. HSE06 and PBEsol take part of their force constants from r²SCAN, so the three aren't independent. Scattering by free carriers is left out, and for dopants that give them the measured added resistivity is typically four times r²SCAN's. For other impurities r²SCAN's is typically off by a factor of 1.6, either way. Both missed our pass mark of 1.5. Defects nearly always lower the conductivity, so the tally of signs says little here."], "members": [{"member": "H", "note": "In r²SCAN the guest has moved 1.2 Å off the site of the P that it replaces, so it isn't a plain substitution, and is more like an interstitial beside a vacancy.", "r²SCAN": 68.8, "HSE06": 71.1, "PBEsol": 67.8}, {"member": "N", "r²SCAN": 23.3, "HSE06": 25.6, "PBEsol": 27.0}, {"member": "F", "note": "It's rough in PBEsol, for a reason that its own record gives. In r²SCAN the guest has moved 1.1 Å off the site of the P that it replaces, so it isn't a plain substitution, and is more like an interstitial beside a vacancy.", "r²SCAN": 68.7, "HSE06": 70.0, "PBEsol": 68.8}, {"member": "Cl", "note": "It's rough in every method, for a reason that its own record gives. In r²SCAN the guest has moved 0.9 Å off the site of the P that it replaces, so it isn't a plain substitution.", "r²SCAN": 77.1, "HSE06": 79.0, "PBEsol": 75.4}, {"member": "As", "r²SCAN": 35.8, "HSE06": 36.7, "PBEsol": 37.1}, {"member": "Sb", "r²SCAN": 59.5, "HSE06": 60.5, "PBEsol": 58.8}], "agreement": {"margin": 1.0, "all methods": {"on_each_member's_sign": {"agree": 6, "disagree": 0}, "on_each_pair's_order": {"agree": 14, "disagree": 0, "too_close_to_tell": 1}}, "HSE06 against r²SCAN": {"on_each_member's_sign": {"agree": 6, "disagree": 0}, "on_each_pair's_order": {"agree": 14, "disagree": 0, "too_close_to_tell": 1}, "mean_difference": 1.62, "mean_absolute_difference_as_percent_of_the_mean_size": 2.9, "mean_absolute_difference_in_changes_between_members_as_percent_of_their_mean_size": 3.0}, "PBEsol against r²SCAN": {"on_each_member's_sign": {"agree": 6, "disagree": 0}, "on_each_pair's_order": {"agree": 14, "disagree": 0, "too_close_to_tell": 1}, "mean_difference": 0.283, "mean_absolute_difference_as_percent_of_the_mean_size": 2.6, "mean_absolute_difference_in_changes_between_members_as_percent_of_their_mean_size": 9.2}}}, {"quantity": "the guest's mean stiffness against being moved alone, as a change in per cent from that of the atom that it replaces", "methods_and_checks": ["Each value is from VASP's force constants in that method, our T-matrix for one defect, and phono3py's Boltzmann equation, with our own sum over the three lowest branches. HSE06 and PBEsol take part of their force constants from r²SCAN, so the three aren't independent. Scattering by free carriers is left out, and for dopants that give them the measured added resistivity is typically four times r²SCAN's. For other impurities r²SCAN's is typically off by a factor of 1.6, either way. Both missed our pass mark of 1.5."], "members": [{"member": "H", "note": "In r²SCAN the guest has moved 1.2 Å off the site of the P that it replaces, so it isn't a plain substitution, and is more like an interstitial beside a vacancy.", "r²SCAN": -82.0, "HSE06": -83.0, "PBEsol": -82.0}, {"member": "N", "r²SCAN": -6.0, "HSE06": -4.0, "PBEsol": -3.0}, {"member": "F", "note": "It's rough in PBEsol, for a reason that its own record gives. In r²SCAN the guest has moved 1.1 Å off the site of the P that it replaces, so it isn't a plain substitution, and is more like an interstitial beside a vacancy.", "r²SCAN": -68.0, "HSE06": -69.0, "PBEsol": -70.0}, {"member": "Cl", "note": "It's rough in every method, for a reason that its own record gives. In r²SCAN the guest has moved 0.9 Å off the site of the P that it replaces, so it isn't a plain substitution.", "r²SCAN": -65.0, "HSE06": -67.0, "PBEsol": -67.0}, {"member": "As", "r²SCAN": -2.0, "HSE06": -2.0, "PBEsol": -3.0}, {"member": "Sb", "r²SCAN": 0.0, "HSE06": -1.0, "PBEsol": -2.0}], "agreement": {"margin": 2.0, "all methods": {"on_each_member's_sign": {"agree": 4, "disagree": 0, "too_close_to_tell": 2}, "on_each_pair's_order": {"agree": 11, "disagree": 0, "too_close_to_tell": 4}}, "HSE06 against r²SCAN": {"on_each_member's_sign": {"agree": 4, "disagree": 0, "too_close_to_tell": 2}, "on_each_pair's_order": {"agree": 12, "disagree": 0, "too_close_to_tell": 3}, "mean_difference": -0.5, "mean_absolute_difference_as_percent_of_the_mean_size": 3.1, "mean_absolute_difference_in_changes_between_members_as_percent_of_their_mean_size": 3.4}, "PBEsol against r²SCAN": {"on_each_member's_sign": {"agree": 4, "disagree": 0, "too_close_to_tell": 2}, "on_each_pair's_order": {"agree": 12, "disagree": 0, "too_close_to_tell": 3}, "mean_difference": -0.667, "mean_absolute_difference_as_percent_of_the_mean_size": 4.5, "mean_absolute_difference_in_changes_between_members_as_percent_of_their_mean_size": 4.8}}}]}